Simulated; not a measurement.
{"material": "amorphous SiO₂/largely crystalline HfO₂ with an oxide layer of W, at 10.9×10¹⁴ cations/cm²", "family": "thinner and thicker dipole layers between amorphous silica and largely crystalline hafnia", "design": {"dopant": "W", "codopant": null, "share": 50, "cations": 12}, "added_cations_1e14_per_cm2": {"W": 10.88}, "method": "Learned potentials made this structure. NEP89 quenched the two films, and PET-MAD relaxed them, and then, with every mass set to 25 u, melted the middle of the stack at 5000 K, held it at 3200 K for 4.5 ps, cooled it to 1400 K in 9 ps and then to 100 K, and relaxed it. r²SCAN at 500 eV (PAW, Γ point, dipole correction) then relaxed it for up to 12 steps, towards 0.12 eV/Å. Atoms tagged 0 stayed where the potentials put them, and those tagged 2 moved as one body. The undoped stacks' and crystalline oxides' values were calculated beforehand in the DFT code, with the same PAW files. A threshold shift is the vacuum step of a blank, which is the same stack with a layer of HfO₂, less this stack's. Each film's order is measured by the strongest Bragg peak of its outermost 12 cations, which is 1 in a perfect crystal. With only that many atoms, even a glass has a sizeable peak by chance. They are mostly atoms that are held during the melt, so either film can be less ordered nearer the layer. A cell counts only if a chain of bonds to oxygen joins the silica to the hafnia. By our own rule, a bond is within 1.25 times the sum of two covalent radii, or 3.1 Å for Ag, Cd, Hg, Tl, Pb, Bi and Po. This test wasn't applied to the blank's cells, or to those of the check against measurements. The blank's layer has as many cations as this one. What HSE06 adds to the blank is taken from a blank with eight.", "check_against_measurements": "At this dose the method failed its check. With La, Al and Y, mean shifts from the blank were 0.37 V off, where predicting no shift gives 0.29, though the three came out in the measured order. From the stack with no layer, which wasn't the check's zero, they were 0.20 V off. The measured values were interpolated or scaled from other doses, and the other elements and quantities are unchecked at this one. No measured shift was compared for W.", "limits": "There is no silicon channel, gate metal or fixed charge, and the layer was put at the interface by hand. The potentials have no explicit long-range electrostatics. PET-MAD's energies favour large dipoles more than r²SCAN's do, so it probably exaggerates differences between layers. The slab's free faces can set its gap. The melt's height is fixed by an assumed volume for each oxide, which the added thickness mostly repeats.", "zero_of_the_shifts": "The blank only adds HfO₂ to HfO₂, which should shift nothing, yet its vacuum step lies 0.41 ± 0.05 V from that of the stack with no layer, for an unknown cause. So the zero of these shifts is unsure by about that much, and those from the blank were mostly more negative than the measured ones. This layer's mean shift is negative from the blank and positive from the stack with no layer, so the calculation doesn't show which way it moves a threshold.", "threshold_shift_of_all_cells_V": {"mean": -0.392, "standard_error": 0.086, "cells": 108, "mean_from_the_stack_with_no_layer": 0.01}, "r2SCAN": {"vacuum_step_hafnia_less_silica_eV": -0.811, "slab_gap_eV": 2.293, "highest_filled_state_shares": {"O": 0.94, "Si": 0.0, "Hf": 0.05, "W": 0.0}, "lowest_empty_state_shares": {"O": 0.39, "Si": 0.0, "Hf": 0.03, "W": 0.58}, "threshold_shift_V": -1.44, "largest_force_left_eV_per_angstrom": 0.114, "dopants": {"W": {"effective_coordination_number": 4.31, "oxygen_bond_angstrom": 1.825, "share_of_its_oxygens_on_Si": 0.04, "share_of_its_oxygens_on_Hf": 0.51}}, "strongest_Bragg_peak_of_the_outermost": {"Hf": 1.0, "Si": 0.53}, "fewest_bonds_to_cut_to_part_the_films": 2, "Si_O_Si_bridges": 47, "oxygens_on_one_Si": 2, "O_O_bonds": 0}, "structure_from_the_learned_potentials": {"cell_angstrom": [10.5, 10.5, 33.0], "elements": "O O O O O Si Si Si Si O Si Si O O O O O O O O Si Si O O Si Si O O O O Si O O Si Si O O Si O O Si Si Si Si O Si O O O O O O Si Si O O O Si O O O O O Si O O O O O Si O O Hf O Hf Hf Hf Hf O O O O O O O O O O O Hf O O O O O O O O O O O O O O Hf Hf Hf O O O O O Hf Hf Hf O O O O O Hf Hf Hf Hf Hf Hf O Hf O Hf Hf O O O O O Hf Hf O O Hf O O O O O O O O O O O O O O O W O W O O O O W O O O O O W W W O O O O O W W O O O O O O W W W O O O W", "tags": "011010011110010011100101011000111100001111111011100001110000000000111001221111211121211221222121121212211212212121211212122122221122111121222112111111111111111111111111111111111111111111111111", "positions_angstrom": [[1.5, 6.109, 8.712], [0.582, 1.852, 16.029], [0.056, 10.109, 11.796], [9.453, 1.032, 5.385], [10.249, 7.6, 12.291], [4.208, 8.184, 6.39], [9.647, 2.476, 6.18], [9.283, 6.462, 11.689], [0.744, 8.636, 11.526], [3.767, 9.371, 10.485], [7.521, 4.104, 9.683], [3.072, 6.487, 8.578], [7.533, 4.379, 8.081], [9.7, 4.987, 12.27], [8.498, 3.562, 5.766], [2.8, 2.696, 7.704], [2.361, 1.664, 10.043], [1.231, 3.816, 11.019], [5.154, 7.465, 11.743], [9.347, 2.106, 7.743], [7.524, 4.675, 6.495], [10.127, 3.733, 11.319], [7.769, 8.031, 7.824], [3.797, 3.463, 11.573], [6.704, 9.218, 7.853], [0.22, 7.05, 9.07], [7.736, 6.817, 12.058], [3.265, 4.152, 5.62], [8.193, 6.123, 6.11], [9.105, 8.671, 5.584], [2.385, 2.702, 11.295], [5.961, 2.56, 12.8], [9.256, 0.623, 9.86], [6.64, 1.709, 11.585], [9.963, 10.041, 5.896], [0.976, 9.902, 5.377], [5.645, 8.907, 6.668], [2.952, 1.328, 8.569], [5.578, 0.584, 11.168], [2.166, 1.762, 12.636], [6.267, 6.239, 11.636], [3.664, 7.916, 11.169], [9.47, 0.774, 11.448], [4.862, 3.755, 12.792], [9.581, 6.434, 10.064], [2.338, 2.895, 6.147], [7.957, 0.862, 12.052], [3.486, 6.708, 10.112], [6.661, 5.376, 10.282], [3.351, 7.867, 7.743], [0.69, 3.065, 6.015], [9.98, 10.101, 7.518], [4.397, 5.188, 6.258], [4.989, 10.242, 9.954], [6.006, 9.172, 9.303], [5.661, 5.14, 12.652], [5.934, 4.643, 6.055], [2.359, 10.478, 5.992], [3.961, 5.355, 7.826], [3.424, 9.337, 5.57], [2.252, 0.192, 7.624], [2.692, 1.472, 5.397], [4.458, 0.77, 8.832], [8.807, 7.499, 6.717], [10.143, 7.243, 7.58], [4.354, 6.725, 5.643], [0.719, 8.371, 9.898], [9.091, 3.862, 10.079], [6.852, 2.731, 10.305], [9.003, 0.622, 8.3], [7.481, 0.161, 7.87], [3.301, 6.387, 15.74], [3.983, 4.981, 27.194], [5.133, 3.23, 27.619], [8.002, 8.508, 23.416], [5.762, 1.254, 23.276], [3.126, 8.004, 17.453], [8.7, 5.25, 20.09], [10.383, 3.24, 27.623], [0.258, 1.44, 22.62], [6.735, 10.196, 24.029], [1.735, 3.354, 23.998], [2.691, 3.237, 27.57], [7.574, 5.888, 21.574], [5.453, 4.981, 25.805], [9.031, 3.73, 23.267], [1.2, 8.298, 22.765], [5.452, 8.483, 25.803], [10.379, 10.238, 27.618], [4.502, 3.303, 21.326], [7.938, 10.237, 27.569], [7.98, 8.487, 25.611], [5.454, 1.484, 25.8], [4.047, 0.239, 23.551], [2.688, 10.234, 27.566], [1.545, 10.32, 24.061], [2.354, 5.88, 13.254], [2.732, 1.489, 25.611], [5.172, 5.008, 22.726], [2.73, 8.488, 25.606], [1.145, 7.615, 17.118], [5.13, 10.233, 27.616], [5.128, 6.731, 27.618], [8.719, 3.208, 19.928], [5.405, 7.115, 22.105], [1.318, 10.239, 26.093], [3.66, 10.457, 20.385], [7.981, 4.985, 25.613], [10.379, 6.736, 27.619], [9.329, 10.136, 23.508], [7.936, 6.74, 27.569], [5.464, 9.668, 19.5], [6.572, 3.233, 26.093], [9.005, 1.828, 23.602], [1.322, 3.24, 26.095], [2.826, 4.613, 21.628], [6.677, 6.795, 23.944], [7.983, 1.489, 25.612], [4.161, 8.782, 21.66], [7.94, 3.237, 27.57], [3.257, 4.926, 23.625], [3.981, 8.482, 27.191], [9.231, 8.486, 27.197], [7.356, 4.846, 23.317], [6.568, 6.733, 26.094], [9.234, 4.986, 27.197], [2.687, 6.738, 27.562], [3.986, 1.483, 27.194], [4.148, 2.841, 23.328], [2.373, 1.6, 23.219], [6.569, 10.234, 26.093], [0.202, 8.488, 25.806], [9.562, 8.237, 21.936], [6.688, 2.978, 24.02], [3.138, 6.183, 18.426], [9.248, 6.644, 23.805], [9.235, 1.488, 27.198], [3.063, 8.94, 23.375], [0.204, 1.492, 25.807], [2.732, 4.983, 25.609], [1.316, 6.737, 26.09], [5.416, 1.298, 21.226], [1.388, 6.096, 23.766], [0.202, 4.987, 25.805], [1.122, 4.492, 19.337], [3.822, 6.998, 23.487], [6.575, 3.551, 21.335], [9.042, 7.08, 16.254], [2.861, 3.356, 16.866], [2.941, 9.274, 18.898], [10.04, 2.224, 11.926], [6.509, 10.102, 16.823], [5.221, 7.38, 17.716], [2.11, 10.233, 21.731], [3.31, 0.992, 15.081], [9.756, 6.471, 18.873], [10.298, 6.388, 17.146], [1.612, 6.832, 20.715], [0.23, 9.973, 22.163], [7.797, 8.264, 18.765], [7.921, 0.5, 19.462], [2.272, 8.256, 12.014], [5.742, 10.47, 14.182], [6.952, 9.727, 18.595], [0.851, 10.488, 14.257], [4.823, 6.281, 20.324], [6.788, 8.507, 21.932], [7.044, 5.55, 18.898], [4.106, 4.047, 19.392], [4.27, 2.842, 17.744], [5.317, 5.827, 18.571], [2.631, 5.109, 14.726], [7.766, 1.39, 22.09], [10.243, 10.287, 20.568], [3.01, 1.895, 21.229], [5.23, 1.912, 16.414], [3.742, 1.422, 18.695], [7.304, 2.163, 20.321], [5.045, 0.16, 15.705], [4.025, 3.923, 14.202], [10.198, 5.398, 21.484], [9.045, 3.398, 14.798], [1.357, 3.458, 14.388], [4.003, 9.236, 16.077], [9.789, 4.42, 17.261], [0.089, 6.714, 22.625], [10.425, 3.551, 15.76], [1.727, 1.428, 14.416], [0.833, 5.356, 15.68], [6.2, 2.453, 18.947], [5.214, 4.534, 17.266], [2.382, 5.453, 19.982]]}, "structure_after_r2SCAN": {"cell_angstrom": [10.5, 10.5, 33.0], "elements": "O O O O O Si Si Si Si O Si Si O O O O O O O O Si Si O O Si Si O O O O Si O O Si Si O O Si O O Si Si Si Si O Si O O O O O O Si Si O O O Si O O O O O Si O O O O O Si O O Hf O Hf Hf Hf Hf O O O O O O O O O O O Hf O O O O O O O O O O O O O O Hf Hf Hf O O O O O Hf Hf Hf O O O O O Hf Hf Hf Hf Hf Hf O Hf O Hf Hf O O O O O Hf Hf O O Hf O O O O O O O O O O O O O O O W O W O O O O W O O O O O W W W O O O O O W W O O O O O O W W W O O O W", "tags": "011010011110010011100101011000111100001111111011100001110000000000111001221111211121211221222121121212211212212121211212122122221122111121222112111111111111111111111111111111111111111111111111", "positions_angstrom": [[1.5, 6.109, 8.712], [0.682, 1.478, 15.826], [0.113, 10.078, 11.813], [9.453, 1.032, 5.385], [10.294, 7.567, 12.304], [4.208, 8.184, 6.39], [9.647, 2.476, 6.18], [9.327, 6.435, 11.699], [0.795, 8.597, 11.543], [3.808, 9.359, 10.54], [7.607, 4.08, 9.676], [3.072, 6.487, 8.578], [7.533, 4.379, 8.081], [9.76, 4.954, 12.251], [8.498, 3.562, 5.766], [2.8, 2.696, 7.704], [2.368, 1.637, 10.046], [1.322, 3.762, 11.109], [5.204, 7.406, 11.736], [9.347, 2.106, 7.743], [7.524, 4.675, 6.495], [10.2, 3.701, 11.308], [7.769, 8.031, 7.824], [3.878, 3.336, 11.633], [6.704, 9.218, 7.853], [0.224, 7.054, 9.072], [7.784, 6.766, 12.099], [3.265, 4.152, 5.62], [8.193, 6.123, 6.11], [9.105, 8.671, 5.584], [2.451, 2.61, 11.343], [6.11, 2.504, 12.801], [9.304, 0.588, 9.849], [6.737, 1.659, 11.563], [9.963, 10.041, 5.896], [0.976, 9.902, 5.377], [5.645, 8.907, 6.668], [2.952, 1.328, 8.569], [5.636, 0.581, 11.139], [2.244, 1.58, 12.617], [6.324, 6.191, 11.651], [3.714, 7.879, 11.178], [9.53, 0.728, 11.433], [4.981, 3.661, 12.806], [9.587, 6.441, 10.069], [2.338, 2.895, 6.147], [8.022, 0.776, 12.043], [3.526, 6.696, 10.098], [6.746, 5.332, 10.304], [3.351, 7.867, 7.743], [0.69, 3.065, 6.015], [9.98, 10.101, 7.518], [4.397, 5.188, 6.258], [4.999, 10.237, 9.95], [6.002, 9.159, 9.297], [5.705, 5.08, 12.642], [5.934, 4.643, 6.055], [2.359, 10.478, 5.992], [3.961, 5.355, 7.826], [3.424, 9.337, 5.57], [2.252, 0.192, 7.624], [2.692, 1.472, 5.397], [4.458, 0.77, 8.832], [8.807, 7.499, 6.717], [10.143, 7.243, 7.58], [4.354, 6.725, 5.643], [0.744, 8.358, 9.911], [9.194, 3.857, 10.039], [6.974, 2.687, 10.294], [9.003, 0.622, 8.3], [7.481, 0.161, 7.87], [3.506, 6.15, 15.828], [4.3, 4.51, 27.348], [5.45, 2.759, 27.773], [8.294, 8.045, 23.567], [6.051, 0.785, 23.436], [3.368, 7.642, 17.613], [8.916, 4.804, 20.251], [10.7, 2.769, 27.777], [0.558, 0.954, 22.762], [7.052, 9.744, 24.177], [2.031, 2.88, 24.15], [3.008, 2.767, 27.724], [7.8, 5.439, 21.724], [5.77, 4.511, 25.959], [9.31, 3.253, 23.399], [1.479, 7.824, 22.968], [5.769, 8.012, 25.957], [10.696, 9.768, 27.772], [4.794, 2.851, 21.47], [8.255, 9.766, 27.723], [8.297, 8.016, 25.765], [5.771, 1.014, 25.954], [4.344, -0.23, 23.678], [3.005, 9.764, 27.72], [1.849, 9.853, 24.216], [2.532, 5.766, 13.308], [3.049, 1.019, 25.765], [5.454, 4.533, 22.853], [3.047, 8.018, 25.76], [1.37, 7.258, 17.341], [5.447, 9.763, 27.77], [5.445, 6.261, 27.772], [8.998, 2.771, 20.044], [5.705, 6.64, 22.253], [1.635, 9.769, 26.247], [3.978, 10.002, 20.584], [8.298, 4.515, 25.768], [10.696, 6.265, 27.773], [9.631, 9.665, 23.662], [8.253, 6.269, 27.723], [5.763, 9.198, 19.652], [6.889, 2.763, 26.247], [9.315, 1.351, 23.749], [1.639, 2.769, 26.249], [3.115, 4.159, 21.755], [6.973, 6.325, 24.092], [8.3, 1.018, 25.766], [4.462, 8.308, 21.825], [8.257, 2.766, 27.724], [3.544, 4.446, 23.774], [4.298, 8.012, 27.346], [9.548, 8.016, 27.351], [7.646, 4.367, 23.48], [6.885, 6.263, 26.248], [9.551, 4.515, 27.352], [3.004, 6.268, 27.716], [4.303, 1.012, 27.348], [4.431, 2.384, 23.463], [2.663, 1.13, 23.372], [6.886, 9.764, 26.247], [0.52, 8.018, 25.961], [9.856, 7.764, 22.092], [6.977, 2.508, 24.167], [3.381, 5.779, 18.559], [9.538, 6.156, 23.951], [9.552, 1.018, 27.352], [3.357, 8.456, 23.536], [0.521, 1.022, 25.961], [3.049, 4.513, 25.763], [1.634, 6.267, 26.244], [5.725, 0.841, 21.381], [1.674, 5.585, 23.868], [0.519, 4.517, 25.959], [1.39, 4.075, 19.479], [4.113, 6.518, 23.644], [6.879, 3.091, 21.484], [9.296, 6.756, 16.394], [3.02, 2.816, 17.119], [3.231, 8.842, 19.092], [10.075, 2.189, 11.897], [6.7, 9.732, 16.936], [5.456, 6.986, 17.822], [2.405, 9.747, 21.884], [3.574, 0.784, 15.068], [9.95, 6.032, 19.009], [10.526, 6.039, 17.299], [1.868, 6.389, 20.886], [0.529, 9.49, 22.315], [8.052, 7.842, 18.78], [8.205, 0.063, 19.553], [2.315, 8.177, 12.015], [5.937, 10.121, 14.291], [7.208, 9.31, 18.692], [1.333, 10.036, 14.177], [5.081, 5.86, 20.443], [7.078, 8.041, 22.092], [7.268, 5.13, 19.014], [4.358, 3.625, 19.538], [4.485, 2.413, 17.934], [5.544, 5.423, 18.68], [2.819, 4.94, 14.752], [8.091, 0.93, 22.209], [10.557, 9.781, 20.712], [3.31, 1.433, 21.385], [5.468, 1.568, 16.537], [4.058, 0.961, 18.878], [7.599, 1.706, 20.467], [5.266, -0.163, 15.828], [4.224, 3.777, 14.258], [10.428, 4.943, 21.602], [9.338, 3.323, 14.717], [1.676, 3.235, 14.482], [4.136, 8.998, 16.251], [10.06, 4.044, 17.294], [0.369, 6.233, 22.765], [10.678, 3.277, 15.746], [1.972, 1.09, 14.394], [1.076, 5.082, 15.782], [6.471, 2.027, 19.111], [5.391, 4.128, 17.387], [2.65, 5.026, 20.132]]}, "notes_on_the_results": {"note": "This is one small cell. Its step scatters from cell to cell by 0.6 to 1.2 V, depending on the layer, so only the mean of many is a prediction. A state's shares are as the DFT code divides it among the atoms, and another division would give other shares. In 25 of the 108 cells in the mean, cutting 3 bonds or fewer would part the two films. The other 83 have a mean shift of −0.36 ± 0.10 V."}, "run_times": ["melt and quench of 2 cells with the learned potential PET-MAD, 64 runs (192 atoms): 2,823 to 6,207 s each on 4 vCPUs (AMD EPYC, Intel Xeon).", "r²SCAN relaxation, 128 runs (192 atoms): 179 to 1,510 s each on 16 vCPUs (AMD EPYC, Intel Xeon).", "HSE06 single point, 4 runs (192 atoms): 663 to 1,367 s each on 16 vCPUs (AMD EPYC, Intel Xeon)."]}